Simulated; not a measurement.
{"formula": "Y4PtIn3", "space_group": "P4/mmm", "property": "plasma frequency and Fermi velocity", "method": {"name": "r²SCAN", "program": "The DFT code and BoltzTraP2 26.3.1", "known_error": "In our tests on 28 metals, its plasma frequencies missed the measured ones by 13% in the median and were mostly too high, most of all in the magnets Fe and FeSn, at 1.7 and 2.6 times the measured."}, "notes": ["BoltzTraP2 interpolated the bands from 693 irreducible k-points. The sums over the Fermi surface are at 300 K, without spin–orbit coupling. The plasma frequency is Drude's, unscreened. All electrons are taken to have one mean free path λ, which isn't calculated. Correlations that make electrons heavier are left out.", "These are the figures of the magnetic order that is given, and can change much with that order."], "caution": "The crystal's structure or ground state is in some doubt; see the notes after the results.", "values": {"plasma_frequency_eV": 3.95, "rms_fermi_velocity_1e5_m_per_s": 5.4, "resistivity_times_mean_free_path_1e-16_ohm_m2": 18.4, "lowest_plasma_frequency_eV": 3.16, "highest_plasma_frequency_eV": 4.29, "resistivity_times_mean_free_path_along_best_axis_1e-16_ohm_m2": 16.1, "resistivity_times_mean_free_path_along_worst_axis_1e-16_ohm_m2": 25.5}, "structure": {"cell": {"a": 3.519, "c": 16.293}, "sites": [["Y", "2g", 0, 0, 0.1034], ["Y", "2g", 0, 0, 0.368], ["Pt", "1c", 0.5, 0.5, 0], ["In", "1d", 0.5, 0.5, 0.5], ["In", "2h", 0.5, 0.5, 0.2381]], "relaxed_in": "r²SCAN", "starting_structure": "a calculated one from the Alexandria database"}, "ground_state": {"method": "r²SCAN", "program": "dft", "energy_above_hull_meV_per_atom": 54, "magnetic_order": "antiferromagnetic", "kind_of_order_is_decided_in_this_method": false}, "notes_on_the_results": {"notes": ["The plasma frequency is 4.29 eV in the ab plane and 3.16 along c, with a root mean square of 3.95. On their own k-mesh, these sums have 0.52 states per eV and atom at the Fermi level.", "The resistivity times λ is 16.1 × 10⁻¹⁶ Ω m² in the ab plane and 25.5 along c, with a harmonic mean of 18.4.", "The remaining notes are on the crystal's structure and ground state.", "The magnetic order is undecided, since the lowest states are too close to rank with confidence. Only some starts reach its moments, and DFT often gives such a metal moments that the real one lacks, so this one's may not be real."]}, "run_times": {"this_property": ["r²SCAN single point with band energies, 7 runs (8 atoms, 484 k-points, spin-polarised): from 23 s (bands at 56 k-points) to 56 s (bands at 693 k-points) on 16 vCPUs (AMD EPYC), summing to 4.4 min.", "BoltzTraP2, band interpolation and Boltzmann transport, 4 runs (8 atoms): from 14 s (14 bands, 56 irreducible k-points) to 21 s (16 bands, 693 irreducible k-points) on 4 vCPUs (AMD EPYC), summing to 68 s.", "Together these used 74 vCPU-minutes."]}}